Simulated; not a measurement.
{"property": "charge levels of a point defect", "host": "β-Ga₂O₃", "formula": "Ga2O3", "space_group": "C2/m", "defect": "Sn on a site of Ga", "symbol": "Sn_Ga", "method": "The defects' values and the gaps are calculated by DFT, and not measured. The main ones are the hybrid HSE06's, with PBE0's and r²SCAN's beside them where those were obtained. The program is the DFT code, a plane-wave PAW code, at 420 eV, with one mean-value k-point in each supercell. In every functional the cell is held at r²SCAN's lattice, and the host's sites and the distances between them are r²SCAN's. At each charge r²SCAN relaxed many starts in the small cell (sites, bonds made or broken, spins and random moves), and the best of those in the main cell. HSE06 then relaxed the best few at the charges that might be stable, with further starts where a carrier might settle on one atom. PBE0, whose gap is wider, relaxed HSE06's lowest states again. Charged cells have Kumagai and Oba's correction (Phys. Rev. B 89, 195205), by our own code, with the static permittivity. Band edges are the perfect crystal's in the same functional, a hybrid's from a coarse mesh plus r²SCAN's change to a fine one, and they aren't shifted to the measured gap. As a check of the size, r²SCAN's lowest structures were relaxed again in the large cell. There is no spin–orbit coupling, dispersion term or vibrational energy. Each run's spin is collinear and fixed. Open shells with no net spin were tried only on dangling bonds in a covalent crystal, or where some moments had turned over by themselves. Holes on separate anions were mostly tried only with parallel spins, so their net spin is undecided.", "known_error": "Against 60 measured levels of pairs, most of them in Si and none a deep one in an oxide, this method's HSE06 missed by 0.09 eV on average and by at most 0.42, so close levels or spins may be in the wrong order, and 14 of the 60 came out metastable or at or beyond a band's edge. Against 18 measured binding energies HSE06 missed by 0.21 eV on average and by at most 0.74, nearly always binding too strongly. Other functionals' values weren't checked against measurements. Levels in wide-gap oxides and nitrides are probably less sure, since they move with the share of exact exchange. The large cell moved about 95% of r²SCAN's levels and bindings by 0.09 eV or less, though it tends to move a layered host's further. Searching 61 defects again, with three times the random moves, found a lower state in HSE06 for 5 of them, by 0.2 to 0.5 eV, and at 7 of 183 stable charges.", "definitions": "Each charge has the lowest sites, shape and spin that were found for it, so a level may join states on unlike sites. Levels are thermodynamic. Stable charges, structures and unlabelled values are HSE06's. A level at or just beyond an edge is of a localised state, and may lie inside the real gap, above all where HSE06's is too narrow. Another functional's values are for the same charges, from its own valence band, and may lie outside its own gap. They're left out where no such state was obtained in it, or its lowest isn't counted. A state isn't counted if a carrier has over 30% of its weight spread on the far half of the atoms, so shallow, hydrogen-like levels are missing, and such a donor or acceptor shows as charged across the gap. Nor is one in which the host breaks down at an extreme charge, by joining its anions with more holes than the parts bring or by further atoms leaving their sites, though most that have a milder charge's shape do count, as do most pairs with v_O at +2. Such states weren't searched in full. A state's energy is its cell's less the perfect cell's, with its electrons exchanged at the valence band's top and no reservoir for its atoms. Its nearest atoms are in Å from its middle. An atom's moment is the spin in its share of the cell, which can be a neighbour's dangling bond's. A small v is a vacancy.", "band_gap_eV": {"HSE06": 4.18, "PBE0": 4.9, "r2SCAN": 3.03}, "stable_charges_in_HSE06": [1], "charge_transition_levels": [], "states": [{"method": "HSE06", "charge": 1, "stable_for_fermi_levels_eV": [0.0, 4.18], "net_spin_μB": 0, "structure": "One Sn lies on a 6-fold site of Ga, with 6 O at 2.01 to 2.09 Å.", "energy_eV": {"HSE06": -2246.744}, "of_which_Kumagai_Oba_correction_eV": 0.231, "nearest_atoms": ["Sn 0.00 0.00 0.00", "O -1.98 0.00 -0.37", "O 0.35 1.58 -1.21", "O 0.35 -1.58 -1.21", "O 1.95 0.00 0.66", "O -0.15 -1.53 1.42", "O -0.16 1.53 1.42"]}, {"method": "HSE06", "charge": 0, "stable_for_fermi_levels_eV": null, "net_spin_μB": 1, "structure": "One Sn lies on a 4-fold site of Ga, with 4 O at 1.98 to 2.03 Å. Its largest moments, in μB, are 0.25 on Sn, 0.11 on O and 0.10 on O.", "energy_eV": {"HSE06": -2241.41}, "of_which_Kumagai_Oba_correction_eV": 0}], "search": {"charges_tried": [-1, 0, 1], "r2SCAN_relaxations_in_the_small_cell": 196, "r2SCAN_relaxations_in_the_main_cell": 9, "HSE06_relaxations": 2}, "host_crystal": {"lattice": "relaxed in r²SCAN", "primitive_cell_Å": ["0.0000 3.0389 0.0000", "-1.3883 0.0000 5.6397", "6.1273 -1.5195 0.0024"], "atoms_Å": ["Ga 0.7000 0.0000 1.6630", "Ga 4.0390 1.5195 3.9792", "Ga 3.9246 0.0000 1.0480", "Ga 0.8144 1.5195 4.5941", "O 1.1667 0.0000 3.4363", "O 3.5723 1.5195 2.2059", "O 2.0360 0.0000 0.3591", "O 2.7030 1.5195 5.2830", "O 5.0319 0.0000 4.2674", "O -0.2929 1.5195 1.3748"], "static_permittivity_in_r2SCAN_xx_yy_zz": [10.2, 10.4, 12.2], "supercells": {"small": {"atoms": 80, "nearest_image_Å": 9.5}, "main": {"atoms": 170, "nearest_image_Å": 12.6, "matrix": [[-2, -2, -1], [-4, 1, 0], [1, -1, -2]], "k_point": [0.23, -0.188, -0.083]}, "large": {"atoms": 340, "nearest_image_Å": 16.3}}}, "notes_on_the_results": {"notes_with_values_in_HSE06_unless_they_name_another_method": ["In HSE06 the host traps a hole by itself, 0.24 eV from the band's edge, so a further one that a defect holds no more than 0.05 eV deeper isn't counted."]}, "run_times": ["search of many r²SCAN relaxations, four at a time, in the small cell, 3 runs (80 atoms): 769 to 1,108 s each on 16 vCPUs (AMD EPYC).", "r²SCAN relaxation, in the main cell, 10 runs: 52 to 224 s each on 8 vCPUs (AMD EPYC).", "HSE06 band edges, in the primitive cell (10 atoms): 16 s on 32 vCPUs (AMD EPYC).", "r²SCAN band edges, in the primitive cell, 2 runs (10 atoms): 4 to 44 s each on 32 vCPUs (AMD EPYC).", "HSE06 relaxation, in the main cell, 3 runs: 7 to 15 s each on one H100.", "r²SCAN relaxation, in the large cell: 58 s on 32 vCPUs (AMD EPYC).", "r²SCAN relaxation, in the large cell: 6 s on one H100.", "PBE0 relaxation, in the main cell, 2 runs: 6 to 7 s each on one H100.", "PBE0 band edges, in the primitive cell (10 atoms): 13 s on 32 vCPUs (AMD EPYC)."]}